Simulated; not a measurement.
{"formula": "LaTaN3", "space_group": "Cm", "property": "lattice thermal conductivity", "of": {"temperature_K": 300}, "method": {"name": "the phonons' Boltzmann equation with three-phonon, four-phonon and isotope scattering, and wave-like tunnelling between branches, on forces from r²SCAN", "program": "The DFT code, phono3py 4.13 and FourPhonon 1.3, with our own scripts for the force constants", "known_error": "In our test of r²SCAN near 300 K on 44 crystals that are bonded in three dimensions, it lay typically 13% above single crystals' measured values and 50% above polycrystals', and one in ten was off by a factor of 2."}, "notes": ["The crystal is taken as perfectly ordered, and any mixing of its elements on one kind of site, as in a solid solution, would usually lower the conductivity, and greatly if their masses differ widely.", "The conductivity is a mean over directions, for the perfect lattice as it is at 0 K, whether or not that survives to this temperature.", "The force constants were fitted to the forces in 142 randomly displaced supercells, with Born charges found by perturbation theory with r²SCAN.", "The strongest bonds set the cubic forces' share, which says little of a loosely held atom.", "The carriers' medians are weighted by the heat that each mode carries, and that of the free path needn't be the product of the other two. These medians follow whichever modes still carry the heat, so more scattering can raise them.", "Branches are counted from the lowest at each wavevector.", "The phonons' mesh has 990 wavevectors, and a listed mode's share of the heat is that of all its equivalent wavevectors together. The modes nearest Γ also stand for the longer waves that the mesh misses, so their shares, and those of the lowest frequencies, depend on the mesh.", "Tunnelling between branches is in the conductivity, and is left out of the shares of the heat and of the medians.", "An element's sites are numbered in the order in which the structure lists them.", "Wavevectors q are in the reciprocal axes of the conventional cell.", "The values leave out spin–orbit coupling.", "The remaining notes are on the crystal's structure and ground state.", "The gap in r²SCAN is typically 20 to 30% too narrow, by our tests."], "structure": {"cell": {"a": 12.033, "b": 4.097, "c": 6.015, "beta": 113.26}, "sites": [["La", "2a", 0, 0, 0], ["La", "2a", 0.216, 0, 0.6355], ["Ta", "2a", 0.4575, 0, 0.4362], ["Ta", "2a", 0.749, 0, 0.1481], ["N", "2a", 0.2565, 0, 0.2246], ["N", "2a", 0.4321, 0, 0.7579], ["N", "2a", 0.5611, 0, 0.8002], ["N", "2a", 0.5904, 0, 0.3187], ["N", "2a", 0.7835, 0, 0.8726], ["N", "2a", 0.9282, 0, 0.3757]], "relaxed_in": "r²SCAN", "starting_structure": "a calculated one from the Alexandria database"}, "values": {"conductivity_W_per_m_K": 7.1, "conductivity_by_axis_W_per_m_K": {"a": 5.8, "b": 10, "c": 5.2}, "isotopically_pure_conductivity_W_per_m_K": 7.1, "conductivity_in_100_nm_grains_W_per_m_K": 4.7, "conductivity_by_axis_within_one_100_nm_grain_W_per_m_K": {"a": 3.6, "b": 7.0, "c": 3.4}, "frequency_below_which_heat_is_carried_in_100_nm_grains_cm-1": {"50%": 79, "90%": 319}, "percent_of_heat_by_the_lowest_three_branches_in_100_nm_grains": 59, "lattice_thermal_diffusivity_mm2_per_s": 3.1, "isochoric_heat_capacity_MJ_per_m3_K": 2.3, "heat_carriers": {"median_free_path_nm": 37, "median_speed_km_per_s": 2.9, "median_lifetime_ps": 13, "percent_of_heat_capacity_that_carries_half_the_heat": 1.0}, "frequency_below_which_heat_is_carried_cm-1": {"50%": 61, "90%": 204}, "percent_of_heat_by_frequency_cm-1": {"0 to 50": 36, "50 to 100": 37, "100 to 150": 10, "150 to 200": 6, "200 to 250": 2, "250 to 300": 1, "300 to 350": 3, "over 350": 5}, "percent_of_heat_by_branch": {"1": 21, "2": 30, "3": 21, "4": 3, "5": 2, "6": 2, "7 to 30": 21}, "modes_that_carry_the_most_heat": [{"branch": 2, "at": "q = (1/5, 0, 0)", "equivalent_wavevectors": 2, "frequency_cm-1": 23, "speed_km_per_s": 3.8, "lifetime_ps": 140, "percent_of_heat": 2.8}, {"branch": 2, "at": "q = (1/5, 0, −1/9)", "equivalent_wavevectors": 2, "frequency_cm-1": 25, "speed_km_per_s": 3.4, "lifetime_ps": 150, "percent_of_heat": 2.7}, {"branch": 3, "at": "q = (1/5, 1/11, 0)", "equivalent_wavevectors": 4, "frequency_cm-1": 60, "speed_km_per_s": 5.9, "lifetime_ps": 24, "percent_of_heat": 2.4}, {"branch": 3, "at": "q = (0, 1/11, 0)", "equivalent_wavevectors": 2, "frequency_cm-1": 47, "speed_km_per_s": 6.0, "lifetime_ps": 32, "percent_of_heat": 2.2}, {"branch": 1, "at": "q = (0, 1/11, 0)", "equivalent_wavevectors": 2, "frequency_cm-1": 26, "speed_km_per_s": 3.5, "lifetime_ps": 92, "percent_of_heat": 2.2}, {"branch": 3, "at": "q = (1/5, 1/11, −1/9)", "equivalent_wavevectors": 4, "frequency_cm-1": 61, "speed_km_per_s": 5.8, "lifetime_ps": 22, "percent_of_heat": 2.1}, {"branch": 2, "at": "q = (0, 1/11, 0)", "equivalent_wavevectors": 2, "frequency_cm-1": 28, "speed_km_per_s": 3.6, "lifetime_ps": 70, "percent_of_heat": 1.8}, {"branch": 3, "at": "q = (0, 1/11, 1/9)", "equivalent_wavevectors": 4, "frequency_cm-1": 61, "speed_km_per_s": 5.8, "lifetime_ps": 17, "percent_of_heat": 1.7}], "heat_capacity_weighted_anharmonic_linewidth_percent_of_frequency": 1.4, "cubic_forces_at_classical_thermal_displacements_percent_of_harmonic": 14, "four_phonon_percent_of_heat_carrying_phonons_scattering": 4, "tunnelling_percent_of_conductivity": 3}, "ground_state": {"method": "r²SCAN", "program": "dft", "energy_above_hull_meV_per_atom": 62, "magnetic_order": "none"}, "notes_on_the_results": {"notes": ["The conductivity would be 4% higher without four-phonon scattering, and 1% lower in the relaxation-time approximation.", "Our own correction for the longest sound waves, which phono3py's mesh samples poorly, gives 13% of the conductivity.", "The grains' walls are taken to scatter every phonon. The conductivity in grains includes 0.24 W/(m K) of tunnelling, which was calculated again with the walls' scattering added to the modes' widths. The values by axis within one grain include tunnelling.", "Tunnelling isn't calculated again for the mean values without four-phonon scattering and with one isotope of each element, but is held at 0.23 W/(m K).", "By the fitted force constants, the lowest optical mode at Γ is 91 cm⁻¹, moving the atoms mostly along c, with 53% of its kinetic energy on La (31% on La1 and 23% on La2) and 42% on Ta (29% on Ta2 and 13% on Ta1); and the lowest mode of the waves that double the cell, at the zone-boundary point q = (1, 0, 0), is 48 cm⁻¹, moving the atoms mostly along c, with 57% of its kinetic energy on Ta (36% on Ta2 and 21% on Ta1) and 34% on La (23% on La2 and 11% on La1). A mode can be low because its atoms are heavy, so these shares needn't show which atom is held most loosely.", "A separate calculation of its harmonic spectrum, by frozen waves, found no imaginary mode at its own wavevectors."]}, "run_times": {"this_property": ["Drawing of randomly displaced supercells: 1 s on 4 vCPUs (AMD EPYC).", "r²SCAN single point, 82 runs: from 6 s (50 atoms, 8 k-points) to 27 s (50 atoms, 12 k-points) on 16 vCPUs, summing to 18 min.", "r²SCAN single point, 64 runs: from 11 s (30 atoms, 12 k-points) to 32 s (30 atoms, 18 k-points) on 4 vCPUs, summing to 20 min.", "r²SCAN DFPT permittivity and Born charges with their ground state (10 atoms, 120 k-points, further k-points of its own for the field's response): 27 s on 16 vCPUs (Intel Xeon).", "phono3py and FourPhonon, phonon Boltzmann transport with three-phonon scattering and randomly sampled four-phonon processes, after a fit of force constants to given forces (10 atoms, 990 three-phonon q-points): 5.2 min on 16 vCPUs (AMD EPYC).", "Together these used 7.7 vCPU-hours."]}}